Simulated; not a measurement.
{"material": "amorphous Sb₁₇Ge₅Se₄₆Te₃₂", "nominal_atomic_percent": {"Ge": 5.0, "Sb": 17.0, "Se": 46.0, "Te": 32.0}, "how_its_cells_were_made": "A learned potential (a NEP) cooled 6 melts of about 100 atoms (starting temperature 1200 K) at 0.7 K/ps, under 0.3 GPa, and another, PET-MAD, annealed them. VASP, in r²SCAN+rVV10 without spin, then relaxed each glass's atoms and volume at 0 K. The melts were cooled under a load, which was chosen to bring six trial glasses near their measured densities. So fast a quench leaves more disorder than a real glass has, and the composition may really crystallise or unmix.", "cell": "Number 5 of 6. One cell's values scatter about the glass's.", "atoms_in_the_cell": {"Ge": 5, "Sb": 16, "Se": 45, "Te": 31}, "structure": {"method": "A learned potential's quench, last relaxed in r²SCAN+rVV10 by our DFT code.", "cubic_cell_side_angstrom": 14.579, "positions_angstrom": {"Ge": [[10.21, 11.9, 3.1], [13.94, 3.21, 5.3], [13.66, 12.37, 1.78], [4.52, 0.24, 8.51], [5.47, 5.84, 8.51]], "Sb": [[13.74, 6.33, 7.39], [1.28, 0.44, 14.42], [7.91, 14.24, 4.88], [10.42, 12.99, 9.53], [5.67, 2.72, 6.44], [10.31, 2.25, 11.43], [10.89, 4.16, 3.38], [3.11, 6.33, 1.48], [0.71, 9.52, 0.91], [13.02, 14.09, 12.19], [10.51, 7.97, 6.27], [8.5, 8.93, 2.97], [3.77, 2.78, 1.74], [8.62, 13.56, 13.05], [10.61, 1.75, 6.72], [10.55, 6.25, 10.84]], "Se": [[9.51, 5.18, 8.57], [4.89, 6.18, 6.19], [7.12, 11.47, 12.83], [12.05, 1.89, 4.42], [3.29, 1.75, 7.21], [4.01, 0.46, 10.84], [1.42, 2.87, 0.68], [1.76, 6.94, 7.15], [12.08, 0.69, 10.03], [1.18, 11.66, 2.52], [11.04, 7.61, 13.21], [13.62, 0.1, 1.26], [6.8, 7.74, 9.1], [6.42, 3.75, 8.78], [9.1, 10.7, 4.9], [9.46, 14.07, 2.68], [13.0, 7.21, 9.97], [7.9, 5.47, 11.44], [5.84, 0.95, 3.73], [13.13, 7.98, 1.19], [8.28, 14.2, 10.52], [3.8, 6.24, 10.17], [10.46, 7.38, 3.73], [13.0, 8.65, 6.38], [11.98, 4.2, 11.65], [8.49, 2.39, 5.26], [6.7, 0.63, 7.62], [11.04, 11.96, 11.93], [3.19, 8.24, 13.37], [13.71, 5.43, 4.67], [11.2, 0.99, 13.51], [4.94, 4.52, 0.24], [10.39, 13.84, 6.63], [3.07, 4.63, 3.45], [11.04, 5.38, 6.83], [3.89, 12.55, 8.31], [9.09, 10.51, 8.64], [12.47, 11.77, 3.75], [1.22, 2.05, 4.31], [5.24, 7.72, 2.06], [1.43, 11.66, 12.94], [1.57, 7.95, 3.25], [0.38, 1.36, 12.2], [9.82, 10.43, 1.25], [13.17, 11.0, 14.53]], "Te": [[2.48, 4.08, 10.46], [4.57, 9.38, 11.61], [6.65, 1.05, 13.84], [3.49, 9.36, 4.19], [8.39, 3.22, 13.96], [3.88, 12.01, 12.31], [2.2, 9.21, 8.08], [4.48, 2.66, 12.01], [12.4, 9.94, 10.63], [8.65, 2.8, 2.2], [0.46, 0.03, 7.76], [13.42, 12.38, 7.88], [1.67, 10.72, 5.81], [6.43, 11.59, 8.86], [0.89, 5.19, 12.84], [14.03, 3.03, 7.86], [12.02, 4.04, 0.8], [0.9, 7.8, 12.16], [0.33, 11.83, 10.39], [4.22, 12.72, 0.61], [9.58, 9.21, 10.8], [7.21, 7.25, 13.08], [6.77, 11.5, 0.83], [6.22, 11.7, 4.26], [9.28, 6.62, 0.22], [5.79, 9.35, 7.35], [4.21, 13.54, 3.58], [14.21, 5.67, 1.14], [0.32, 14.38, 4.99], [7.33, 6.46, 5.24], [6.65, 5.54, 2.64]]}}, "density": {"method": "The volume that VASP's r²SCAN+rVV10 gave after the learned potential's quench.", "known_error": "It was about 4% under the measured density in 32 chalcogenide glasses and films.", "g_per_cm3": 5.26}, "thermal_conductivity": {"method": "Calculated by the harmonic theory of Allen and Feldman, in r²SCAN+rVV10 without spin, by our plane-wave PAW DFT code. That relaxed the cell's atoms again at its volume, to 0.003 eV/Å, and found its force constants by perturbation theory, at 300 eV and Γ. They were interpolated to 4×4×4 wavevectors. The long-ranged forces of the Born charges are left out in this cell, where the filled and empty levels at that k-point, which may be a defect's, lie within 0.5 eV, and the levels there are smeared by 0.05 eV. A mode's diffusivity sums its couplings to the others by the heat flux, and we gave that sum's delta function a Gaussian's standard deviation of 0.32 meV, which is four spacings of the lower half of the modes. The modes have Bose–Einstein statistics, and the structure is frozen at every temperature. Anharmonicity, the long free paths of sound waves, any electrons' heat and a film's interfaces are left out.", "known_error": "It usually reads low, and it failed its check on changes. For about 35 chalcogenide glasses and films at room temperature, it gave a median of about 0.75 of the measured value, and 0.6 to 1.15 for eight in ten. Most bulk selenides read about 0.7, as did Ge₂Sb₂Te₅, the best-measured film, while one laboratory's films and two Te-rich glasses mostly read high. It followed the changes among bulk Ge–Ga–Se glasses, but among like tellurides it did worse than assuming none. Other temperatures are unchecked, and many such glasses soften or crystallise below 600 K.", "cautions": ["Some of these results are doubtful; see the notes after them."], "at_300_k_w_per_m_k": 0.156, "along_x_y_and_z_at_300_k_w_per_m_k": [0.149, 0.181, 0.137], "by_temperature_w_per_m_k": {"100 K": 0.146, "150 K": 0.152, "200 K": 0.154, "250 K": 0.155, "300 K": 0.156, "400 K": 0.156, "500 K": 0.157, "600 K": 0.157}, "notes_on_the_results": {"cautions": ["In this cell, some interpolated modes away from Γ are imaginary, and are left out."]}}, "run_times": ["r²SCAN+rVV10 relaxation, perturbation theory and Allen–Feldman sums in our DFT code (97 atoms): 1,029 s on 16 vCPUs (AMD EPYC)."]}